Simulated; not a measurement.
{"formula": "BaTlBi", "space_group": "P3m1", "property": "relaxed structure and formation energy", "method": {"name": "r²SCAN+rVV10", "program": "our DFT code"}, "notes": ["A learned potential took the relaxation's first steps, and DFT finished it. No distortion of lower symmetry was looked for, except any that an order of spins or orbitals brings, so the crystal may be unstable against one.", "The values with spin–orbit coupling rest on a further run, with no atom moved. All the others leave it out. In our tests on six compounds, our DFT code and VASP differed by 0.01 eV per atom on average in the coupling's effect on the formation energy.", "The hull is built from a list of measured and predicted phases of these elements, in the same method. Most of those were relaxed by a learned potential and then loosely by DFT, which in a few left the potential's cell as it was.", "Without spin–orbit coupling, which lowers free atoms of Tl, Pb, Bi and Po, the cohesive energy is too high.", "The formation energy is relative to bcc Ba, hcp Tl and rhombohedral Bi.", "Our list of phases has no other structure of this formula, so none was compared.", "Its two gaps alone don't show whether spin–orbit coupling has inverted the bands.", "Without spin–orbit coupling, the gap in r²SCAN+rVV10 of a compound of Pb, Bi or Po can be far wider than the real one, as it is in PbTe and Bi₂Te₃.", "With spin–orbit coupling a gap in r²SCAN+rVV10 is usually too narrow, unless the bands are inverted, so it needn't be nearer the real one than the gap without."], "values": {"formation_energy_eV_per_atom": -0.759, "energy_above_hull_meV_per_atom": 0, "cohesive_energy_eV_per_atom": 3.13, "band_gap_eV": 0.7, "gap_is_direct": false, "least_direct_gap_eV": 0.96, "density_g_per_cm3": 8.14, "volume_Å3_per_atom": 37.43, "magnetic_order": "none", "formation_energy_with_spin_orbit_eV_per_atom": -0.77, "band_gap_with_spin_orbit_eV": 0.18, "least_direct_gap_with_spin_orbit_eV": 0.32, "dimensions_of_bonding": 3, "is_polar": true, "nearest_neighbours_Å": {"Tl–Bi": 3.16, "Ba–Tl": 3.44}, "neighbours": {"Ba": "3 Tl at 3.44 Å and 3 Bi at 3.53 Å", "Tl": "3 Bi at 3.16 Å and 3 Ba at 3.44 Å", "Bi": "3 Tl at 3.16 Å and 3 Ba at 3.53 Å"}, "lowest_mixture_of_other_formulas": [{"formula": "BaTl2Bi", "space_group": "P4mm", "share_of_atoms": 0.667, "formation_energy_eV_per_atom": -0.565, "structure_is_by_analogy": true}, {"formula": "Ba11Bi10", "space_group": "Immm", "share_of_atoms": 0.269, "formation_energy_eV_per_atom": -1.142, "structure_is_by_analogy": true}, {"formula": "Ba2Bi3", "space_group": "Immm", "share_of_atoms": 0.064, "formation_energy_eV_per_atom": -0.952, "structure_is_from": "the Materials Project"}], "energy_above_that_mixture_meV_per_atom": -14}, "structure": {"cell": {"a": 5.002, "c": 5.181}, "sites": [["Ba", "1a", 0, 0, 0], ["Tl", "1b", "1/3", "2/3", 0.3619], ["Bi", "1c", "2/3", "1/3", 0.6076]], "relaxed_in": "r²SCAN+rVV10", "before_relaxation": {"source": "a calculated one from the Open Quantum Materials Database", "space_group": "P3m1", "cell": {"a": 5.075, "c": 5.24}, "sites": [["Ba", "1a", 0, 0, 0], ["Tl", "1b", "1/3", "2/3", 0.3709], ["Bi", "1c", "2/3", "1/3", 0.6158]]}}, "notes_on_the_results": {"notes": ["The relaxed crystal is itself among the listed phases, one from OQMD.", "No moments survive from a start with parallel spins.", "The band gap is indirect, from a point near k = (0.23, 0, 0.18) to a point near k = (0.09, 0.09, 0.5). The least direct gap lies at a point near k = (0.17, 0.02, 0.26). Here k is in the reciprocal axes of the conventional cell."], "on_the_method": {"known_error": "On compounds with a large volume per atom in our tests, it missed measured formation enthalpies by 0.06 eV per atom and volumes by 1.7% on average. Its competing phases and elements may have used any of our builds. Put on one zero, their energies agreed within 0.13 meV per atom in nine of ten, but about one magnetic run in fifty ended in another state."}}, "run_times": {"relaxation_and_ground_state": ["The learned potential PET-MAD, first guess at the structure, which DFT may not use (3 atoms): 13 s on 4 vCPUs (Intel Xeon).", "Our DFT code, r²SCAN+rVV10 single point, 2 runs (3 atoms, 5×5×5 k-mesh): 4 s and 7 s (spin-polarised) on 4 vCPUs (AMD EPYC).", "Our DFT code, r²SCAN+rVV10 relaxation, 2 runs (3 atoms): 11 s (180 k-points, 7 steps) and 18 s (448 k-points, 6 steps) on 4 vCPUs (AMD EPYC).", "Our DFT code, r²SCAN+rVV10 single point with band energies, 4 runs (3 atoms, 180 k-points): from 5 s (bands at 37 k-points) to 20 s (bands at 133 k-points) on 4 vCPUs, summing to 39 s.", "Our DFT code, r²SCAN+rVV10+SOC single point with band energies (3 atoms, 5×5×5 k-mesh, bands at 12 k-points): 8 s on 4 vCPUs (AMD EPYC).", "Our DFT code, r²SCAN+rVV10+SOC single point with band energies (3 atoms, 5×5×5 k-mesh, with a search for the band edges over many further k-points): 11 s on 16 vCPUs (AMD EPYC).", "Together these used 9.6 vCPU-minutes."]}}